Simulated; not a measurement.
{"formula": "BaTa2O6", "space_group": "P-31m", "property": "doping limits", "method": {"name": "r²SCAN supercells of the charged native defects, at one k-point, corrected for their size, and set against HSE06's band edges", "program": "VASP 6.6.1, with our DFT code for the band edges and the permittivity, and pydefect 0.10.1 for the correction", "known_error": "Where two crystals' limits differed by 0.75 eV or more, the one with the lower value had reached the higher measured carrier density in 26 of 26 p-type pairs, mostly against three oxides, and 36 of 47 n-type ones, and in wide gaps the limits can be too hopeful by 0.7 eV or more."}, "notes": ["The limits are from vacancies of Ba, Ta and O; interstitial Ba, Ta and O; the antisites O on Ba, O on Ta, Ba on O, Ta on O and Ta on Ba. Net charges are in brackets, with any spin. With its electrons paired, each is taken at its usual charges, or, if it has none, at growing charges of both signs, up to one that is too great for it, and beyond 4 only as far as its ions' full charges lead. Unpaired electrons are tried where one of those states has a level for them. A listed state needn't be the defect's stable one anywhere in the gap, and at a high charge may include carriers that the host traps beside it. The supercell has 72 atoms, and its images lie 10.7 Å apart. There, at one mean-value k-point, away from Γ, VASP relaxed 79 defect structures with PBEsol, and then, with r²SCAN, each defect's best at each charge that it held. A relaxation stops, often at its first step in the second functional, once it is predicted to gain under 4 meV more in the first or 8 meV in the second, and that gain is counted. One that runs out of steps may have up to 50 meV left. The size correction (after Kumagai and Oba) uses a static permittivity of 9.5 to 18.3 by axis.", "A limit is the Fermi level at which the first of these native defects costs nothing, and says nothing of whether a dopant dissolves or is shallow.", "The remaining notes are on the crystal's structure and ground state.", "In a wide-gap oxide of Ti, V, Nb, Ta, Mo or W, the gap in r²SCAN is typically 0 to 15% below the measured edge of absorption, by our tests."], "values": {"host_band_gap_eV": 5.93, "p_type_limit_above_valence_band_eV": 1.36, "n_type_limit_below_conduction_band_eV": null, "growth_for_these_limits": "the best for each doping"}, "structure": {"cell": {"a": 5.351, "c": 5.679}, "sites": [["Ba", "1a", 0, 0, 0], ["Ta", "2d", "1/3", "2/3", 0.5], ["O", "6k", 0.3953, 0, 0.303]], "relaxed_in": "r²SCAN", "starting_structure": "a calculated one from the Alexandria database"}, "ground_state": {"method": "r²SCAN", "program": "our DFT code", "energy_above_hull_meV_per_atom": 17, "magnetic_order": "none"}, "notes_on_the_results": {"notes": ["Aligned by the mean electrostatic potential, HSE06's valence-band top lies 0.71 eV below r²SCAN's, and its conduction-band bottom 0.39 eV above r²SCAN's, whose gap is 4.84 eV with the supercell's settings. These values leave out spin–orbit coupling, which narrows the ground state's gap by 0.05 eV. HSE06 can make a gap this wide too narrow, and both limits too hopeful. In our tests the limits were up to 0.7 eV too hopeful in main-group oxides and nitrides, and the gaps fell shortest in salts, while those of titanates and a tantalate were about right. The chemical potentials are bounded by the crystal's competing phases, calculated in our DFT code with r²SCAN at 0 K, and by O₂ at 1000 K and 1 bar, with free energies from CODATA and the NIST-JANAF tables. Any lower form of its own formula is ignored.", "p-type limit: 1.36 eV, counted from the valence-band top into the gap. With the Fermi level there, interstitial Ta (5+) costs nothing. This is in the growth that favours p-type doping most, with chemical potentials, counted from the elements at 0 K, of −5.83 eV for Ba, −8.48 eV for Ta and −1.10 eV for O, in equilibrium with O₂ gas at 1000 K and 1 bar and solid Ba₅Ta₄O₁₅ from the Materials Project.", "In that growth, with the Fermi level at the valence-band top, the formation energies, in the order in which the donors would pin it, are −6.81 eV for interstitial Ta (5+), −2.40 eV for the O vacancy (2+), −2.26 eV for interstitial Ba (2+), −3.93 eV for Ba on O (4+), −3.48 eV for interstitial Ta (4+, spin 1/2), −1.89 eV for Ta on Ba (3+), −0.34 eV for Ba on O (3+, spin 1/2), −0.11 eV for Ta on O (5+), 2.29 eV for Ta on O (4+, spin 1/2), 1.74 eV for Ta on Ba (2+, spin 1/2), 5.07 eV for Ta on O (3+, spin 1), 1.76 eV for the O vacancy (+, spin 1/2), 3.75 eV for Ba on O (2+), 5.90 eV for O on Ta (3+), 2.53 eV for interstitial Ba (+, spin 1/2), 5.12 eV for O on Ba (2+), 5.85 eV for O on Ta (2+, spin 1/2), 8.47 eV for Ta on O (2+, spin 1/2), 5.48 eV for O on Ba (+, spin 1/2), 7.15 eV for O on Ta (+), 8.64 eV for Ba on O (+, spin 1/2) and 12.45 eV for Ta on O (+). Where a defect costs more at a greater charge, by these energies it never takes that charge with the Fermi level in the gap. For Ta on O (7+) and Ta on O (6+) there is only a rough estimate from PBEsol, by which each would pin the Fermi level later. Interstitial Ta (5+) has 6 O at 2.02 Å.", "n-type limit: not settled, since the whole cell rearranged around one form of O on Ba (4−), which might pin first. The structures that did settle put it at 0.80 eV or more, counted from the conduction-band bottom into the gap. With the Fermi level at that value, the Ba vacancy (2−) costs nothing. This is with chemical potentials, counted from the elements at 0 K, of −3.26 eV for Ba, −0.41 eV for Ta and −4.22 eV for O, in equilibrium with solid Ba₃Ta₅O₁₅ from the Materials Project and solid Ba₂Ta₁₅O₃₂ from the Materials Project.", "In that growth, with the Fermi level at the conduction-band bottom, the formation energies, in the order in which the acceptors would pin it, are −1.60 eV for the Ba vacancy (2−), −1.55 eV for interstitial O (2−), −1.88 eV for the Ba vacancy (3−, spin 1/2), −0.86 eV for the Ta vacancy (5−), 0.38 eV for O on Ba (3−, spin 1/2), 1.45 eV for Ta on O (4−, spin 1/2), 1.95 eV for the Ta vacancy (4−, spin 1/2), 2.58 eV for Ba on O (5−, spin 1/2), 2.98 eV for Ba on O (4−, spin 1), 2.39 eV for Ta on O (3−), 4.42 eV for O on Ta (5−), 3.90 eV for O on Ba (4−), 3.42 eV for Ba on O (3−, spin 1/2), 6.05 eV for O on Ta (4−, spin 1/2), 1.70 eV for interstitial O (−, spin 1/2), 3.64 eV for Ta on O (2−, spin 1/2), 4.23 eV for Ba on O (2−), 4.87 eV for O on Ba (2−), 9.32 eV for O on Ta (3−), 4.69 eV for Ta on O (−), 5.60 eV for Ba on O (−, spin 1/2), 11.63 eV for O on Ta (2−, spin 1/2), 7.87 eV for O on Ba (−, spin 1/2) and 16.34 eV for O on Ta (−). Where a defect costs more at a greater charge, by these energies it never takes that charge with the Fermi level in the gap. Around the Ba vacancy (2−), its 6 nearest O (at first 2.73 Å away) move about 0.1 Å outwards.", "O on Ba (4+) and O on Ba (3+) are left out, since each doesn't hold that charge here, and takes electrons from the valence band or from distant atoms. O on Ta (7−) and O on Ta (6−) are left out, since each doesn't hold that charge here, and gives electrons to the conduction band or to distant atoms. Whether a defect holds a charge was tested only in PBEsol or r²SCAN, so a state that is left out might be held with the Fermi level between r²SCAN's band edge and HSE06's.", "The remaining notes are on the crystal's structure and ground state.", "The crystal lies 17 meV per atom above another structure of this formula, one built by analogy with a form of BaNb₂O₆, in space group Pbam."]}, "run_times": {"this_property": ["Our DFT code, r²SCAN single point (9 atoms, 81 k-points): 4 s on 4 vCPUs (AMD EPYC 9R45).", "Our DFT code, HSE06 single point with band energies (9 atoms, 4×4×4 k-mesh, bands at 5 k-points): 67 s on 16 vCPUs (Intel Xeon).", "Our DFT code, r²SCAN single point with band energies (9 atoms, 180 k-points, bands at 4 k-points): 8 s on 4 vCPUs (Intel Xeon 6975P-C).", "Our DFT code, r²SCAN DFPT Γ-point phonons, permittivity and Born charges with their ground state (9 atoms, 81 k-points, further k-points of its own for the field's response): 13 s on 16 vCPUs (AMD EPYC).", "pydefect, finite-size charge corrections, 127 runs: 2 to 4 s each on 4 vCPUs, summing to 6.4 min.", "Its runs, timed or not, include those on the perfect crystal, and any on an element, but not those behind its hull of competing phases."]}}